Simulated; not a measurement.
{"material": "Ta₃B₄ on SiGe(110)", "family": "metallic compounds on silicon and germanium", "design": {"semiconductor": "SiGe", "face": "(110)", "contact": "Ta3B4"}, "name": "Ta₃B₄ on SiGe(110)", "semiconductor": "SiGe", "semiconductor_face": "(110)", "contact": "Ta3B4", "contact_structure": "relaxed from COD 1511517", "contact_space_group": "Immm", "spin": "none, so any magnetic order is left out", "terminating_element": null, "segregated_element": null, "method": "Periodic cells of alternating semiconductor and contact, each with two interfaces and its own orientation of the contact, which takes the strain. The learned potential PET-MAD chose each cell's endings and arrangement. Our DFT code then relaxed all but the semiconductor's middle in r²SCAN (PAW, 480 eV). A barrier joins r²SCAN's Fermi level to the bulk's HSE06 band edges through the electrostatic potential in that middle, with spin–orbit coupling in the valence edge. It and the interface energy are means of the cell's two interfaces. The interface energy is against the bulk semiconductor and the strained contact, whose strain energy is the learned potential's, at the chemical potentials given, which are in the middle of any range that is left free, and against the pure element for any added atoms. That with no reservoir has each cell at the potentials that favour it least, of those that the two crystals allow. A relaxation has settled once its forces are under 0.12 eV/Å and the next step promises under 0.03 eV, or once they are under 0.35 eV/Å and two steps have gained under 0.03 eV.", "check_against_measurements": {"summary": "This method failed its comparison with measurements on such contacts. Against published barriers of 12 compound contacts on Si and Ge, half of them sputtered nitrides and most with one reading, it was 0.30 eV off (root mean square). The difference between two contacts was 0.36 eV off, which is worse than the 0.26 eV of predicting none, and had the right sign in only 7 of 18 pairs that differ by 0.2 eV or more. Three of the nitrides, including the worst miss, had an amorphous layer at the interface, which the calculation lacks, but it fails without them too. SiGe and interface energies are unchecked. So these values are this method's, and aren't known to be a real contact's.", "properties": {}}, "notes": ["every interface is clean and at 0 K; the search lets the outer 3 to 4 Å of each crystal mix, which for a reactive metal can take up most or all of the contact, as that may be only 11 Å thick", "the search is short and can miss the lowest arrangement, and the barriers have no image lowering or band bending", "the k-mesh is shifted to leave out the zone's centre, so states at a band's very edge aren't sampled; a negative barrier means that the Fermi level lies in the band, and its size is rough", "VASP supplied the band edges' small steps from the k-mesh to the true extrema, and the spin–orbit shift", "SiGe is an ordered crystal, which stands for the alloy with equal parts"], "electron_barrier_eV": 0.54, "hole_barrier_eV": 0.5, "hse06_band_gap_eV": 1.03, "interface_energy_J_per_m2": 1.46, "interface_energy_with_no_reservoir_J_per_m2": 2.23, "values_are": "means over the cells", "cells_without_a_result": 0, "barrier_standard_error_eV": 0.1, "barrier_standard_error_is": "from the 0.14 eV by which such a contact's cells usually scatter", "chemical_potentials_against_the_elements_eV": {"Si": 0.01, "Ge": 0.01, "Ta": -0.97, "B": -0.72}, "cells": [{"contact_face": "(001)", "contact_strains_percent": [3.3, 2.1], "area_angstrom2": 65.2, "formula": "B48Ge42Si44Ta42", "electron_barrier_eV": 0.59, "hole_barrier_eV": 0.44, "interface_energy_J_per_m2": 1.56, "k_mesh": [4, 4, 1], "largest_force_eV_per_angstrom": 0.093, "relaxation_settled": true, "thickest_mixed_layer_angstrom": 0.0, "contact_atoms": 90, "contact_atoms_over_3.6_angstrom_from_the_semiconductors": 56, "structure_from_the_learned_potential": {"lattice_angstrom": [[3.921, 5.545, 0.0], [-7.841, 5.545, 0.0], [-2.622, 1.836, 43.227]], "species": ["Ta", "Ta", "Ta", "Ta", "Ta", "Ta", "B", "B", "B", "B", "B", "B", "B", "B", "B", "B", "B", "B", "Ta", "Ta", "Ta", "Ta", "Ta", "Ta", "Si", "Si", "Si", "Ge", "Ge", "Si", "Ge", "Ge", "Ge", "Si", "Si", "Si", "Ge", "Si", "Ge", "Si", "Ge", "Ge", "Si", "Si", "Si", "Ge", "Ge", "Si", "Ge", "Si", "Si", "Si", "Ge", "Ge", "Ge", "Si", "Si", "Si", "Ge", "Ge", "Ge", "Si", "Si", "Si", "Ge", "Ge", "Ge", "Si", "Si", "Si", "Ge", "Ge", "Ge", "Si", "Si", "Si", "Ge", "Ge", "Ge", "Si", "Si", "Si", "Ge", "Ge", "Ge", "Si", "Si", "Si", "Ge", "Ge", "Ge", "Ge", "Ge", "Si", "Si", "Ge", "Si", "Si", "Ge", "Si", "Ge", "Si", "Ge", "Ge", "Si", "Ge", "Ge", "Si", "Si", "Si", "Ta", "Ta", "Ta", "Ta", "Ta", "Ta", "B", "B", "B", "B", "B", "B", "B", "B", "B", "B", "B", "B", "Ta", "Ta", "Ta", "Ta", "Ta", "Ta", "Ta", "Ta", "Ta", "Ta", "Ta", "Ta", "B", "B", "B", "B", "B", "B", "B", "B", "B", "B", "B", "B", "Ta", "Ta", "Ta", "Ta", "Ta", "Ta", "B", "B", "B", "B", "B", "B", "B", "B", "B", "B", "B", "B", "Ta", "Ta", "Ta", "Ta", "Ta", "Ta"], "cartesian_positions_angstrom": [[-3.278, 5.724, -18.244], [-1.318, 8.499, -18.243], [-0.676, 3.878, -18.239], [1.286, 6.656, -18.238], [-5.897, 7.573, -18.234], [-3.935, 10.35, -18.232], [1.606, 4.34, -17.531], [-3.6, 8.034, -17.525], [-5.568, 5.27, -17.515], [-2.956, 3.415, -17.516], [-1.0, 6.191, -17.506], [-0.35, 1.562, -17.503], [-4.917, 8.955, -16.563], [-4.255, 4.334, -16.561], [-1.658, 2.501, -16.556], [-2.297, 7.116, -16.557], [0.301, 5.262, -16.553], [-6.874, 6.19, -16.518], [0.618, 2.96, -15.737], [-2.604, 9.416, -15.723], [-1.987, 4.804, -15.725], [-0.008, 7.58, -15.722], [-4.543, 6.646, -15.711], [2.558, 5.72, -15.71], [-4.942, 8.965, -14.468], [-4.281, 4.395, -14.361], [0.241, 5.238, -14.301], [-1.612, 2.405, -14.232], [-2.195, 7.104, -14.095], [-3.672, 10.752, -13.675], [-6.066, 7.07, -13.54], [-4.005, 4.032, -11.898], [0.061, 4.389, -11.87], [-1.865, 2.918, -11.86], [-2.003, 8.114, -11.805], [1.923, 2.88, -11.61], [-3.858, 9.623, -11.591], [-3.973, 5.474, -9.916], [-1.901, 1.458, -9.893], [0.05, 5.618, -9.834], [-1.994, 6.841, -9.804], [-5.874, 6.936, -9.74], [-3.901, 11.11, -9.738], [-1.981, 8.283, -7.865], [-1.933, 2.805, -7.893], [-3.939, 4.131, -7.904], [0.035, 4.191, -7.874], [-5.87, 8.32, -7.796], [-3.916, 9.704, -7.8], [-3.923, 5.519, -5.913], [-7.843, 5.556, -5.863], [0.012, 5.554, -5.892], [-1.963, 6.919, -5.886], [-5.873, 6.92, -5.859], [1.969, 6.956, -5.908], [-1.96, 8.317, -3.921], [-5.881, 8.317, -3.921], [-1.96, 2.772, -3.921], [-3.921, 4.158, -3.921], [-3.921, 9.703, -3.921], [0.0, 4.158, -3.921], [-3.921, 5.545, -1.96], [0.0, 0.0, -1.96], [0.0, 5.545, -1.96], [-1.96, 6.931, -1.96], [-5.881, 6.931, -1.96], [1.96, 6.931, -1.96], [-1.96, 8.317, 0.0], [-5.881, 8.317, 0.0], [-1.96, 2.772, 0.0], [-3.921, 4.158, 0.0], [-3.921, 9.703, 0.0], [0.0, 4.158, 0.0], [-3.921, 5.545, 1.96], [-7.841, 5.545, 1.96], [0.0, 5.545, 1.96], [-1.96, 6.931, 1.96], [-5.881, 6.931, 1.96], [1.96, 6.931, 1.96], [-1.96, 8.317, 3.921], [1.96, 2.772, 3.921], [-1.96, 2.772, 3.921], [-3.921, 4.158, 3.921], [-3.921, 9.703, 3.921], [0.0, 4.158, 3.921], [-3.944, 5.515, 5.902], [-7.84, 5.549, 5.853], [0.014, 5.567, 5.906], [-1.982, 6.914, 5.917], [-5.884, 6.926, 5.855], [1.982, 6.958, 5.906], [-3.924, 9.698, 7.785], [-3.962, 4.067, 7.84], [1.964, 2.795, 7.784], [-1.923, 2.839, 7.867], [0.04, 4.229, 7.917], [-2.017, 8.237, 7.944], [-0.051, 0.1, 9.651], [-5.833, 6.846, 9.632], [-3.976, 5.341, 9.842], [-1.912, 1.609, 9.903], [0.084, 5.681, 9.894], [-2.055, 6.798, 9.932], [-4.118, 9.83, 11.578], [-5.642, 7.968, 11.715], [-4.159, 4.309, 12.126], [0.335, 5.165, 12.269], [-1.74, 2.458, 12.34], [-2.337, 7.159, 12.401], [-6.911, 6.18, 12.51], [0.581, 2.937, 13.746], [-2.596, 9.406, 13.752], [-1.982, 4.796, 13.757], [-0.042, 7.563, 13.761], [-4.575, 6.631, 13.762], [2.565, 5.721, 13.775], [-4.927, 8.949, 14.556], [-1.674, 2.478, 14.588], [-4.271, 4.331, 14.592], [0.29, 5.262, 14.592], [-2.307, 7.092, 14.6], [-6.891, 6.172, 14.602], [1.599, 4.322, 15.54], [-2.971, 3.405, 15.542], [-1.007, 6.174, 15.553], [-3.618, 8.029, 15.553], [-5.572, 5.249, 15.563], [-0.366, 1.555, 15.567], [-5.907, 7.564, 16.27], [-3.948, 10.332, 16.273], [-0.685, 3.869, 16.276], [1.273, 6.637, 16.277], [-3.289, 5.712, 16.282], [-1.328, 8.483, 16.283], [1.608, 4.329, 18.087], [-0.354, 1.557, 18.089], [-1.007, 6.178, 18.094], [-2.967, 3.406, 18.093], [-3.621, 8.026, 18.089], [-5.581, 5.254, 18.092], [-5.909, 7.563, 18.779], [-3.949, 10.335, 18.78], [-0.681, 3.866, 18.781], [1.279, 6.638, 18.782], [-3.296, 5.715, 18.784], [-1.335, 8.487, 18.783], [0.626, 2.942, 19.747], [2.586, 5.714, 19.748], [-1.988, 4.79, 19.75], [-0.027, 7.562, 19.75], [-4.602, 6.639, 19.748], [-2.642, 9.411, 19.748], [-1.659, 2.48, 20.633], [0.301, 5.252, 20.632], [-4.273, 4.328, 20.633], [-2.313, 7.1, 20.632], [-6.888, 6.177, 20.631], [-4.927, 8.949, 20.631], [0.627, 2.942, 21.515], [2.587, 5.714, 21.515], [-1.986, 4.789, 21.516], [-0.026, 7.562, 21.517], [-4.601, 6.638, 21.514], [-2.64, 9.41, 21.514], [-0.679, 3.865, 22.486], [1.282, 6.638, 22.486], [-3.293, 5.713, 22.483], [-1.332, 8.486, 22.485], [-5.907, 7.563, 22.483], [-3.947, 10.334, 22.482], [-0.352, 1.556, 23.175], [1.609, 4.329, 23.173], [-2.964, 3.403, 23.177], [-1.005, 6.175, 23.175], [-5.58, 5.252, 23.171], [-3.618, 8.024, 23.171]]}, "structure_relaxed_in_r2scan": {"lattice_angstrom": [[3.921, 5.545, 0.0], [-7.841, 5.545, 0.0], [-2.62, 1.839, 43.19]], "species": ["Ta", "Ta", "Ta", "Ta", "Ta", "Ta", "B", "B", "B", "B", "B", "B", "B", "B", "B", "B", "B", "B", "Ta", "Ta", "Ta", "Ta", "Ta", "Ta", "Si", "Si", "Si", "Ge", "Ge", "Si", "Ge", "Ge", "Ge", "Si", "Si", "Si", "Ge", "Si", "Ge", "Si", "Ge", "Ge", "Si", "Si", "Si", "Ge", "Ge", "Si", "Ge", "Si", "Si", "Si", "Ge", "Ge", "Ge", "Si", "Si", "Si", "Ge", "Ge", "Ge", "Si", "Si", "Si", "Ge", "Ge", "Ge", "Si", "Si", "Si", "Ge", "Ge", "Ge", "Si", "Si", "Si", "Ge", "Ge", "Ge", "Si", "Si", "Si", "Ge", "Ge", "Ge", "Si", "Si", "Si", "Ge", "Ge", "Ge", "Ge", "Ge", "Si", "Si", "Ge", "Si", "Si", "Ge", "Si", "Ge", "Si", "Ge", "Ge", "Si", "Ge", "Ge", "Si", "Si", "Si", "Ta", "Ta", "Ta", "Ta", "Ta", "Ta", "B", "B", "B", "B", "B", "B", "B", "B", "B", "B", "B", "B", "Ta", "Ta", "Ta", "Ta", "Ta", "Ta", "Ta", "Ta", "Ta", "Ta", "Ta", "Ta", "B", "B", "B", "B", "B", "B", "B", "B", "B", "B", "B", "B", "Ta", "Ta", "Ta", "Ta", "Ta", "Ta", "B", "B", "B", "B", "B", "B", "B", "B", "B", "B", "B", "B", "Ta", "Ta", "Ta", "Ta", "Ta", "Ta"], "cartesian_positions_angstrom": [[-3.282, 5.709, -18.21], [-1.315, 8.493, -18.205], [-0.679, 3.872, -18.205], [1.281, 6.644, -18.205], [-5.902, 7.565, -18.202], [-3.936, 10.343, -18.203], [1.598, 4.336, -17.5], [-3.596, 8.021, -17.504], [-5.568, 5.266, -17.465], [-2.962, 3.41, -17.478], [-1.002, 6.18, -17.475], [-0.347, 1.553, -17.45], [-4.917, 8.951, -16.524], [-4.262, 4.33, -16.52], [-1.663, 2.493, -16.527], [-2.295, 7.11, -16.532], [0.29, 5.254, -16.507], [-6.87, 6.179, -16.481], [0.633, 2.972, -15.687], [-2.617, 9.409, -15.695], [-2.002, 4.794, -15.689], [0.002, 7.565, -15.698], [-4.531, 6.653, -15.671], [2.538, 5.691, -15.669], [-4.907, 8.955, -14.42], [-4.33, 4.402, -14.293], [0.221, 5.232, -14.249], [-1.53, 2.336, -14.155], [-2.198, 7.108, -14.093], [-3.668, 10.782, -13.696], [-6.078, 7.079, -13.548], [-4.016, 4.038, -11.893], [0.058, 4.403, -11.849], [-1.874, 2.938, -11.837], [-2.011, 8.117, -11.796], [1.926, 2.889, -11.608], [-3.871, 9.631, -11.608], [-3.986, 5.48, -9.908], [-1.903, 1.465, -9.888], [0.046, 5.64, -9.822], [-2.01, 6.837, -9.803], [-5.885, 6.94, -9.748], [-3.908, 11.116, -9.747], [-1.995, 8.282, -7.867], [-1.935, 2.813, -7.896], [-3.951, 4.131, -7.91], [0.035, 4.2, -7.877], [-5.874, 8.321, -7.804], [-3.923, 9.711, -7.812], [-3.927, 5.515, -5.914], [-7.844, 5.555, -5.867], [0.01, 5.555, -5.892], [-1.97, 6.92, -5.888], [-5.874, 6.923, -5.865], [1.967, 6.962, -5.912], [-1.96, 8.317, -3.921], [-5.881, 8.317, -3.921], [-1.96, 2.772, -3.921], [-3.921, 4.158, -3.921], [-3.921, 9.703, -3.921], [0.0, 4.158, -3.921], [-3.921, 5.545, -1.96], [0.0, 0.0, -1.96], [0.0, 5.545, -1.96], [-1.96, 6.931, -1.96], [-5.881, 6.931, -1.96], [1.96, 6.931, -1.96], [-1.96, 8.317, 0.0], [-5.881, 8.317, 0.0], [-1.96, 2.772, 0.0], [-3.921, 4.158, 0.0], [-3.921, 9.703, 0.0], [0.0, 4.158, 0.0], [-3.921, 5.545, 1.96], [-7.841, 5.545, 1.96], [0.0, 5.545, 1.96], [-1.96, 6.931, 1.96], [-5.881, 6.931, 1.96], [1.96, 6.931, 1.96], [-1.96, 8.317, 3.921], [1.96, 2.772, 3.921], [-1.96, 2.772, 3.921], [-3.921, 4.158, 3.921], [-3.921, 9.703, 3.921], [0.0, 4.158, 3.921], [-3.95, 5.514, 5.904], [-7.84, 5.55, 5.857], [0.016, 5.568, 5.911], [-1.986, 6.913, 5.919], [-5.885, 6.931, 5.863], [1.983, 6.964, 5.91], [-3.928, 9.704, 7.794], [-3.972, 4.063, 7.839], [1.967, 2.793, 7.793], [-1.922, 2.858, 7.858], [0.049, 4.232, 7.917], [-2.025, 8.244, 7.934], [-0.044, 0.11, 9.653], [-5.841, 6.852, 9.653], [-3.976, 5.341, 9.835], [-1.911, 1.625, 9.888], [0.08, 5.701, 9.872], [-2.06, 6.806, 9.927], [-4.126, 9.843, 11.592], [-5.635, 8.0, 11.741], [-4.162, 4.327, 12.131], [0.422, 5.098, 12.194], [-1.755, 2.459, 12.294], [-2.376, 7.168, 12.336], [-6.879, 6.174, 12.464], [0.569, 2.909, 13.716], [-2.578, 9.415, 13.712], [-1.965, 4.785, 13.74], [-0.05, 7.556, 13.732], [-4.586, 6.627, 13.737], [2.583, 5.734, 13.733], [-4.919, 8.945, 14.526], [-1.678, 2.472, 14.553], [-4.261, 4.326, 14.574], [0.29, 5.254, 14.576], [-2.309, 7.092, 14.563], [-6.887, 6.17, 14.568], [1.604, 4.316, 15.498], [-2.97, 3.398, 15.518], [-1.007, 6.171, 15.522], [-3.615, 8.03, 15.507], [-5.564, 5.238, 15.546], [-0.369, 1.553, 15.548], [-5.904, 7.56, 16.248], [-3.948, 10.329, 16.247], [-0.687, 3.862, 16.253], [1.275, 6.635, 16.252], [-3.282, 5.71, 16.249], [-1.329, 8.471, 16.255], [1.606, 4.323, 18.067], [-0.351, 1.548, 18.06], [-1.006, 6.171, 18.064], [-2.965, 3.399, 18.06], [-3.619, 8.02, 18.068], [-5.583, 5.252, 18.062], [-5.906, 7.561, 18.756], [-3.948, 10.33, 18.756], [-0.681, 3.862, 18.759], [1.28, 6.634, 18.76], [-3.291, 5.709, 18.76], [-1.331, 8.482, 18.759], [0.628, 2.94, 19.718], [2.585, 5.707, 19.72], [-1.985, 4.785, 19.722], [-0.025, 7.558, 19.722], [-4.598, 6.635, 19.721], [-2.639, 9.407, 19.72], [-1.655, 2.473, 20.62], [0.302, 5.248, 20.617], [-4.278, 4.325, 20.619], [-2.31, 7.096, 20.619], [-6.886, 6.173, 20.62], [-4.928, 8.944, 20.62], [0.627, 2.935, 21.519], [2.592, 5.714, 21.518], [-1.988, 4.784, 21.517], [-0.025, 7.56, 21.519], [-4.598, 6.636, 21.517], [-2.64, 9.406, 21.517], [-0.678, 3.86, 22.481], [1.284, 6.634, 22.482], [-3.295, 5.71, 22.48], [-1.333, 8.483, 22.481], [-5.905, 7.559, 22.479], [-3.946, 10.331, 22.477], [-0.35, 1.552, 23.172], [1.604, 4.328, 23.174], [-2.966, 3.4, 23.168], [-1.006, 6.171, 23.178], [-5.581, 5.248, 23.173], [-3.617, 8.02, 23.178]]}}, {"contact_face": "(001)", "contact_strains_percent": [-2.6, -3.7], "area_angstrom2": 87.0, "formula": "B72Ge52Si54Ta63", "electron_barrier_eV": 0.48, "hole_barrier_eV": 0.56, "interface_energy_J_per_m2": 1.36, "k_mesh": [4, 4, 1], "largest_force_eV_per_angstrom": 0.117, "relaxation_settled": true, "thickest_mixed_layer_angstrom": 0.0, "contact_atoms": 135, "contact_atoms_over_3.6_angstrom_from_the_semiconductors": 98, "structure_from_the_learned_potential": {"lattice_angstrom": [[7.841, 5.545, 0.0], [-7.841, 5.545, 0.0], [2.613, 1.829, 41.676]], "species": ["Ta", "Ta", "Ta", "Ta", "Ta", "Ta", "Ta", "Ta", "Ta", "B", "B", "B", "B", "B", "B", "B", "B", "B", "B", "B", "B", "B", "B", "B", "B", "B", "B", "Ta", "Ta", "Ta", "Ta", "Ta", "Ta", "Ta", "Ta", "Ta", "Si", "Si", "Si", "Si", "Si", "Ge", "Ge", "Ge", "Ge", "Si", "Si", "Ge", "Ge", "Ge", "Si", "Si", "Ge", "Si", "Ge", "Si", "Ge", "Si", "Ge", "Si", "Ge", "Si", "Si", "Si", "Si", "Ge", "Ge", "Ge", "Ge", "Si", "Si", "Si", "Si", "Ge", "Ge", "Ge", "Ge", "Si", "Si", "Si", "Si", "Ge", "Ge", "Ge", "Ge", "Si", "Si", "Si", "Si", "Ge", "Ge", "Ge", "Ge", "Si", "Si", "Si", "Si", "Ge", "Ge", "Ge", "Ge", "Si", "Si", "Si", "Si", "Ge", "Ge", "Ge", "Ge", "Si", "Si", "Si", "Si", "Ge", "Ge", "Ge", "Ge", "Ge", "Si", "Ge", "Si", "Ge", "Si", "Ge", "Si", "Ge", "Si", "Si", "Ge", "Ge", "Ge", "Si", "Si", "Ge", "Ge", "Ge", "Ge", "Si", "Si", "Si", "Si", "Si", "Ta", "Ta", "Ta", "Ta", "Ta", "Ta", "Ta", "Ta", "Ta", "B", "B", "B", "B", "B", "B", "B", "B", "B", "B", "B", "B", "B", "B", "B", "B", "B", "B", "Ta", "Ta", "Ta", "Ta", "Ta", "Ta", "Ta", "Ta", "Ta", "Ta", "Ta", "Ta", "Ta", "Ta", "Ta", "Ta", "Ta", "Ta", "B", "B", "B", "B", "B", "B", "B", "B", "B", "B", "B", "B", "B", "B", "B", "B", "B", "B", "Ta", "Ta", "Ta", "Ta", "Ta", "Ta", "Ta", "Ta", "Ta", "B", "B", "B", "B", "B", "B", "B", "B", "B", "B", "B", "B", "B", "B", "B", "B", "B", "B", "Ta", "Ta", "Ta", "Ta", "Ta", "Ta", "Ta", "Ta", "Ta"], "cartesian_positions_angstrom": [[-1.164, 9.279, -16.357], [4.932, 6.207, -16.352], [3.182, 8.677, -16.351], [-6.392, 5.594, -16.348], [-2.038, 4.978, -16.348], [0.577, 6.82, -16.344], [-3.782, 7.438, -16.343], [-0.296, 2.513, -16.337], [2.318, 4.356, -16.336], [7.102, 5.891, -15.565], [-2.484, 2.818, -15.563], [4.506, 4.053, -15.557], [1.011, 8.977, -15.55], [2.764, 6.522, -15.553], [-1.596, 7.127, -15.544], [-4.223, 5.288, -15.539], [0.142, 4.658, -15.517], [1.879, 2.207, -15.514], [0.139, 10.203, -14.646], [-3.356, 4.054, -14.635], [-2.462, 8.363, -14.631], [-1.618, 1.575, -14.614], [3.645, 5.295, -14.612], [1.883, 7.752, -14.608], [-0.726, 5.895, -14.594], [-5.091, 6.515, -14.585], [1.008, 3.431, -14.556], [0.532, 1.253, -13.743], [1.491, 5.597, -13.739], [-1.215, 3.733, -13.722], [5.823, 4.953, -13.719], [3.229, 3.141, -13.721], [-2.902, 6.211, -13.716], [-0.289, 8.04, -13.704], [4.05, 7.468, -13.71], [-5.542, 4.366, -13.696], [-1.641, 1.621, -12.226], [-5.16, 6.606, -12.23], [3.684, 5.243, -12.194], [-0.644, 5.784, -12.204], [1.897, 7.751, -12.168], [0.994, 3.421, -11.95], [0.11, 10.151, -11.943], [-2.412, 8.228, -11.887], [-3.464, 4.256, -11.853], [3.856, 5.63, -9.852], [-0.111, 5.788, -9.862], [1.924, 7.064, -9.81], [5.943, 6.838, -9.813], [-5.754, 6.7, -9.807], [0.048, 10.988, -9.697], [-3.779, 5.376, -9.675], [-2.086, 7.083, -9.625], [1.974, 2.766, -7.983], [0.003, 4.182, -8.0], [-1.891, 2.722, -7.883], [3.862, 4.228, -7.881], [1.971, 8.322, -7.802], [0.012, 9.663, -7.746], [-2.028, 8.423, -7.718], [-3.852, 4.056, -7.736], [-3.923, 5.552, -5.868], [0.026, 0.022, -5.854], [0.001, 5.504, -5.939], [3.907, 5.562, -5.884], [1.944, 6.915, -5.87], [-1.958, 6.917, -5.86], [5.904, 6.922, -5.887], [-5.872, 6.976, -5.935], [-1.96, 8.317, -3.921], [1.96, 2.772, -3.921], [1.96, 8.317, -3.921], [-1.96, 2.772, -3.921], [-3.921, 4.158, -3.921], [0.0, 9.703, -3.921], [0.0, 4.158, -3.921], [3.921, 4.158, -3.921], [0.0, 0.0, -1.96], [3.921, 5.545, -1.96], [-3.921, 5.545, -1.96], [0.0, 5.545, -1.96], [-1.96, 6.931, -1.96], [-5.881, 6.931, -1.96], [1.96, 6.931, -1.96], [5.881, 6.931, -1.96], [1.96, 2.772, 0.0], [-1.96, 2.772, 0.0], [-1.96, 8.317, 0.0], [1.96, 8.317, 0.0], [0.0, 9.703, 0.0], [3.921, 4.158, 0.0], [-3.921, 4.158, 0.0], [0.0, 4.158, 0.0], [3.921, 5.545, 1.96], [0.0, 5.545, 1.96], [-7.841, 5.545, 1.96], [-3.921, 5.545, 1.96], [-5.881, 6.931, 1.96], [5.881, 6.931, 1.96], [-1.96, 6.931, 1.96], [1.96, 6.931, 1.96], [-1.96, 2.772, 3.921], [1.96, 8.317, 3.921], [1.96, 2.772, 3.921], [-1.96, 8.317, 3.921], [3.921, 4.158, 3.921], [0.0, 4.158, 3.921], [0.0, 9.703, 3.921], [-3.921, 4.158, 3.921], [-0.006, 5.502, 5.94], [-3.928, 5.55, 5.869], [3.901, 5.56, 5.886], [0.02, 0.02, 5.855], [5.899, 6.92, 5.888], [1.938, 6.912, 5.869], [-5.878, 6.972, 5.934], [-1.964, 6.915, 5.859], [-3.861, 4.051, 7.737], [-2.039, 8.419, 7.718], [0.003, 9.656, 7.744], [1.963, 8.317, 7.803], [3.851, 4.223, 7.882], [-1.9, 2.716, 7.887], [-0.007, 4.177, 7.999], [1.964, 2.761, 7.982], [-2.099, 7.071, 9.621], [-3.796, 5.372, 9.675], [0.034, 10.978, 9.698], [-5.773, 6.696, 9.811], [5.931, 6.827, 9.816], [1.914, 7.056, 9.811], [-0.123, 5.783, 9.863], [3.844, 5.622, 9.858], [-3.469, 4.239, 11.843], [-2.415, 8.22, 11.879], [0.116, 10.118, 11.934], [0.995, 3.389, 11.947], [1.89, 7.735, 12.171], [-0.647, 5.761, 12.206], [3.683, 5.224, 12.198], [-5.16, 6.581, 12.234], [-1.641, 1.602, 12.233], [-5.544, 4.349, 13.696], [4.046, 7.451, 13.708], [-0.296, 8.021, 13.704], [-2.903, 6.195, 13.714], [5.824, 4.934, 13.717], [3.228, 3.122, 13.719], [-1.219, 3.716, 13.723], [1.487, 5.579, 13.736], [0.53, 1.231, 13.742], [1.005, 3.411, 14.554], [-5.094, 6.497, 14.584], [-0.731, 5.877, 14.595], [1.878, 7.733, 14.608], [3.642, 5.276, 14.61], [-1.621, 1.556, 14.612], [-2.467, 8.344, 14.633], [-3.359, 4.036, 14.635], [0.136, 10.184, 14.649], [1.876, 2.187, 15.51], [0.139, 4.639, 15.514], [-4.225, 5.269, 15.538], [-1.6, 7.108, 15.546], [2.76, 6.503, 15.55], [1.008, 8.957, 15.55], [4.503, 4.034, 15.556], [-2.486, 2.799, 15.562], [7.099, 5.872, 15.566], [2.315, 4.336, 16.332], [-0.298, 2.493, 16.335], [-3.785, 7.418, 16.342], [0.574, 6.799, 16.342], [-2.041, 4.958, 16.346], [-6.394, 5.574, 16.347], [3.179, 8.657, 16.349], [4.929, 6.188, 16.349], [-1.167, 9.259, 16.356], [-4.219, 5.266, 18.217], [1.01, 8.96, 18.218], [-1.604, 7.11, 18.216], [1.879, 2.185, 18.212], [7.109, 5.881, 18.213], [4.493, 4.032, 18.213], [0.139, 4.647, 18.212], [-2.476, 2.801, 18.212], [2.751, 6.495, 18.212], [3.187, 8.652, 18.964], [0.574, 6.803, 18.964], [-2.04, 4.955, 18.964], [-6.397, 5.573, 18.965], [-1.169, 9.268, 18.964], [-3.783, 7.421, 18.965], [-0.298, 2.492, 18.964], [4.93, 6.188, 18.963], [2.316, 4.34, 18.964], [-5.526, 4.339, 19.928], [-0.298, 8.035, 19.928], [-2.912, 6.187, 19.927], [0.573, 1.259, 19.926], [5.8, 4.955, 19.926], [3.186, 3.107, 19.926], [-1.169, 3.723, 19.926], [4.058, 7.419, 19.926], [1.444, 5.57, 19.926], [0.138, 10.192, 20.838], [-2.476, 8.344, 20.838], [-5.09, 6.496, 20.837], [-1.605, 1.567, 20.838], [3.623, 5.263, 20.838], [1.009, 3.415, 20.836], [-3.347, 4.031, 20.837], [1.881, 7.726, 20.838], [-0.733, 5.879, 20.837], [-5.526, 4.338, 21.75], [-0.299, 8.035, 21.75], [-2.912, 6.187, 21.75], [0.572, 1.258, 21.751], [5.8, 4.955, 21.751], [3.186, 3.108, 21.751], [-1.17, 3.723, 21.751], [4.058, 7.418, 21.751], [1.444, 5.57, 21.751], [-6.397, 5.57, 22.713], [-1.17, 9.268, 22.713], [-3.783, 7.42, 22.712], [-0.298, 2.491, 22.714], [4.93, 6.187, 22.714], [2.315, 4.339, 22.713], [-2.04, 4.955, 22.713], [3.188, 8.65, 22.713], [0.574, 6.802, 22.713], [1.009, 8.957, 23.46], [-1.605, 7.113, 23.459], [-4.218, 5.262, 23.457], [7.106, 5.878, 23.462], [4.493, 4.032, 23.464], [1.881, 2.183, 23.462], [-2.477, 2.798, 23.463], [2.752, 6.494, 23.464], [0.137, 4.648, 23.463]]}, "structure_relaxed_in_r2scan": {"lattice_angstrom": [[7.841, 5.545, 0.0], [-7.841, 5.545, 0.0], [2.621, 1.819, 41.7]], "species": ["Ta", "Ta", "Ta", "Ta", "Ta", "Ta", "Ta", "Ta", "Ta", "B", "B", "B", "B", "B", "B", "B", "B", "B", "B", "B", "B", "B", "B", "B", "B", "B", "B", "Ta", "Ta", "Ta", "Ta", "Ta", "Ta", "Ta", "Ta", "Ta", "Si", "Si", "Si", "Si", "Si", "Ge", "Ge", "Ge", "Ge", "Si", "Si", "Ge", "Ge", "Ge", "Si", "Si", "Ge", "Si", "Ge", "Si", "Ge", "Si", "Ge", "Si", "Ge", "Si", "Si", "Si", "Si", "Ge", "Ge", "Ge", "Ge", "Si", "Si", "Si", "Si", "Ge", "Ge", "Ge", "Ge", "Si", "Si", "Si", "Si", "Ge", "Ge", "Ge", "Ge", "Si", "Si", "Si", "Si", "Ge", "Ge", "Ge", "Ge", "Si", "Si", "Si", "Si", "Ge", "Ge", "Ge", "Ge", "Si", "Si", "Si", "Si", "Ge", "Ge", "Ge", "Ge", "Si", "Si", "Si", "Si", "Ge", "Ge", "Ge", "Ge", "Ge", "Si", "Ge", "Si", "Ge", "Si", "Ge", "Si", "Ge", "Si", "Si", "Ge", "Ge", "Ge", "Si", "Si", "Ge", "Ge", "Ge", "Ge", "Si", "Si", "Si", "Si", "Si", "Ta", "Ta", "Ta", "Ta", "Ta", "Ta", "Ta", "Ta", "Ta", "B", "B", "B", "B", "B", "B", "B", "B", "B", "B", "B", "B", "B", "B", "B", "B", "B", "B", "Ta", "Ta", "Ta", "Ta", "Ta", "Ta", "Ta", "Ta", "Ta", "Ta", "Ta", "Ta", "Ta", "Ta", "Ta", "Ta", "Ta", "Ta", "B", "B", "B", "B", "B", "B", "B", "B", "B", "B", "B", "B", "B", "B", "B", "B", "B", "B", "Ta", "Ta", "Ta", "Ta", "Ta", "Ta", "Ta", "Ta", "Ta", "B", "B", "B", "B", "B", "B", "B", "B", "B", "B", "B", "B", "B", "B", "B", "B", "B", "B", "Ta", "Ta", "Ta", "Ta", "Ta", "Ta", "Ta", "Ta", "Ta"], "cartesian_positions_angstrom": [[-1.178, 9.3, -16.339], [4.918, 6.227, -16.347], [3.172, 8.687, -16.338], [-6.408, 5.61, -16.349], [-2.052, 4.994, -16.328], [0.56, 6.841, -16.331], [-3.795, 7.455, -16.337], [-0.318, 2.523, -16.338], [2.307, 4.383, -16.337], [7.094, 5.911, -15.551], [-2.495, 2.837, -15.545], [4.487, 4.071, -15.549], [0.999, 8.999, -15.536], [2.744, 6.538, -15.544], [-1.618, 7.149, -15.518], [-4.234, 5.296, -15.533], [0.123, 4.678, -15.518], [1.869, 2.224, -15.542], [0.139, 10.236, -14.624], [-3.367, 4.065, -14.602], [-2.494, 8.384, -14.603], [-1.633, 1.59, -14.606], [3.632, 5.316, -14.606], [1.859, 7.765, -14.595], [-0.74, 5.919, -14.572], [-5.105, 6.526, -14.602], [0.996, 3.444, -14.581], [0.543, 1.289, -13.745], [1.465, 5.608, -13.727], [-1.212, 3.753, -13.691], [5.809, 4.981, -13.718], [3.189, 3.149, -13.719], [-2.941, 6.222, -13.705], [-0.314, 8.087, -13.691], [4.035, 7.474, -13.707], [-5.541, 4.381, -13.697], [-1.604, 1.673, -12.185], [-5.206, 6.671, -12.181], [3.617, 5.209, -12.164], [-0.695, 5.857, -12.22], [1.862, 7.796, -12.121], [0.713, 3.863, -11.597], [0.123, 10.141, -11.954], [-2.46, 8.268, -11.839], [-3.502, 4.265, -11.835], [3.873, 5.638, -9.844], [-0.036, 5.698, -9.836], [1.935, 7.075, -9.791], [5.966, 6.835, -9.81], [-5.731, 6.685, -9.776], [0.07, 10.973, -9.698], [-3.771, 5.358, -9.631], [-2.046, 7.01, -9.634], [1.987, 2.755, -7.954], [0.01, 4.171, -7.926], [-1.88, 2.709, -7.86], [3.88, 4.205, -7.892], [1.975, 8.322, -7.78], [0.015, 9.651, -7.748], [-2.005, 8.393, -7.742], [-3.842, 4.03, -7.714], [-3.912, 5.546, -5.865], [0.026, 0.012, -5.856], [0.007, 5.52, -5.908], [3.917, 5.547, -5.893], [1.958, 6.906, -5.86], [-1.956, 6.918, -5.859], [5.908, 6.907, -5.878], [-5.868, 6.956, -5.924], [-1.96, 8.317, -3.921], [1.96, 2.772, -3.921], [1.96, 8.317, -3.921], [-1.96, 2.772, -3.921], [-3.921, 4.158, -3.921], [0.0, 9.703, -3.921], [0.0, 4.158, -3.921], [3.921, 4.158, -3.921], [0.0, 0.0, -1.96], [3.921, 5.545, -1.96], [-3.921, 5.545, -1.96], [0.0, 5.545, -1.96], [-1.96, 6.931, -1.96], [-5.881, 6.931, -1.96], [1.96, 6.931, -1.96], [5.881, 6.931, -1.96], [1.96, 2.772, 0.0], [-1.96, 2.772, 0.0], [-1.96, 8.317, 0.0], [1.96, 8.317, 0.0], [0.0, 9.703, 0.0], [3.921, 4.158, 0.0], [-3.921, 4.158, 0.0], [0.0, 4.158, 0.0], [3.921, 5.545, 1.96], [0.0, 5.545, 1.96], [-7.841, 5.545, 1.96], [-3.921, 5.545, 1.96], [-5.881, 6.931, 1.96], [5.881, 6.931, 1.96], [-1.96, 6.931, 1.96], [1.96, 6.931, 1.96], [-1.96, 2.772, 3.921], [1.96, 8.317, 3.921], [1.96, 2.772, 3.921], [-1.96, 8.317, 3.921], [3.921, 4.158, 3.921], [0.0, 4.158, 3.921], [0.0, 9.703, 3.921], [-3.921, 4.158, 3.921], [0.002, 5.516, 5.92], [-3.917, 5.545, 5.864], [3.91, 5.555, 5.887], [0.024, 0.015, 5.852], [5.904, 6.91, 5.88], [1.95, 6.909, 5.861], [-5.872, 6.959, 5.921], [-1.96, 6.916, 5.856], [-3.849, 4.035, 7.718], [-2.017, 8.412, 7.719], [0.011, 9.654, 7.74], [1.97, 8.322, 7.782], [3.867, 4.21, 7.879], [-1.889, 2.709, 7.864], [-0.0, 4.17, 7.953], [1.977, 2.757, 7.951], [-2.064, 7.043, 9.606], [-3.778, 5.38, 9.624], [0.062, 10.966, 9.695], [-5.749, 6.694, 9.774], [5.957, 6.828, 9.808], [1.924, 7.065, 9.79], [-0.074, 5.726, 9.84], [3.862, 5.631, 9.835], [-3.494, 4.261, 11.812], [-2.437, 8.243, 11.841], [0.122, 10.1, 11.94], [0.895, 3.608, 11.7], [1.866, 7.761, 12.121], [-0.642, 5.76, 12.176], [3.628, 5.204, 12.152], [-5.183, 6.628, 12.174], [-1.617, 1.643, 12.186], [-5.537, 4.349, 13.681], [4.036, 7.45, 13.704], [-0.31, 8.044, 13.685], [-2.918, 6.201, 13.693], [5.813, 4.951, 13.71], [3.199, 3.129, 13.705], [-1.21, 3.725, 13.702], [1.471, 5.584, 13.738], [0.547, 1.264, 13.732], [0.999, 3.42, 14.58], [-5.096, 6.502, 14.582], [-0.733, 5.891, 14.578], [1.862, 7.738, 14.592], [3.638, 5.29, 14.6], [-1.627, 1.563, 14.596], [-2.484, 8.356, 14.598], [-3.361, 4.039, 14.593], [0.143, 10.205, 14.61], [1.876, 2.197, 15.522], [0.129, 4.65, 15.519], [-4.228, 5.271, 15.514], [-1.609, 7.121, 15.518], [2.75, 6.512, 15.54], [1.003, 8.97, 15.527], [4.494, 4.043, 15.541], [-2.489, 2.809, 15.539], [7.101, 5.883, 15.538], [2.315, 4.353, 16.331], [-0.31, 2.492, 16.332], [-3.788, 7.428, 16.326], [0.568, 6.814, 16.333], [-2.049, 4.968, 16.325], [-6.399, 5.583, 16.334], [3.177, 8.662, 16.33], [4.926, 6.198, 16.34], [-1.171, 9.272, 16.33], [-4.222, 5.272, 18.204], [1.005, 8.967, 18.205], [-1.612, 7.118, 18.203], [1.875, 2.192, 18.197], [7.105, 5.886, 18.203], [4.49, 4.036, 18.201], [0.132, 4.657, 18.197], [-2.482, 2.81, 18.201], [2.746, 6.504, 18.202], [3.182, 8.658, 18.97], [0.568, 6.81, 18.97], [-2.044, 4.964, 18.972], [-6.4, 5.581, 18.973], [-1.173, 9.276, 18.969], [-3.79, 7.427, 18.97], [-0.304, 2.498, 18.966], [4.925, 6.195, 18.969], [2.312, 4.348, 18.968], [-5.53, 4.347, 19.921], [-0.303, 8.042, 19.92], [-2.916, 6.195, 19.921], [0.569, 1.268, 19.921], [5.796, 4.963, 19.922], [3.181, 3.114, 19.92], [-1.172, 3.731, 19.919], [4.053, 7.426, 19.921], [1.44, 5.579, 19.92], [0.133, 10.2, 20.85], [-2.482, 8.351, 20.844], [-5.094, 6.504, 20.846], [-1.609, 1.574, 20.846], [3.618, 5.272, 20.851], [1.006, 3.422, 20.842], [-3.351, 4.038, 20.844], [1.876, 7.734, 20.846], [-0.737, 5.887, 20.849], [-5.53, 4.345, 21.772], [-0.302, 8.043, 21.772], [-2.915, 6.195, 21.773], [0.569, 1.267, 21.771], [5.795, 4.962, 21.774], [3.183, 3.116, 21.771], [-1.173, 3.731, 21.772], [4.054, 7.426, 21.772], [1.442, 5.579, 21.774], [-6.401, 5.579, 22.723], [-1.175, 9.275, 22.723], [-3.786, 7.428, 22.722], [-0.302, 2.499, 22.725], [4.926, 6.195, 22.726], [2.31, 4.346, 22.725], [-2.045, 4.962, 22.723], [3.182, 8.658, 22.722], [0.571, 6.812, 22.723], [1.005, 8.964, 23.49], [-1.605, 7.118, 23.49], [-4.224, 5.268, 23.487], [7.104, 5.885, 23.493], [4.49, 4.039, 23.495], [1.877, 2.19, 23.49], [-2.483, 2.808, 23.49], [2.747, 6.504, 23.498], [0.131, 4.658, 23.491]]}}], "notes_on_the_results": {"notes": ["the search could add or remove atoms at the chemical potentials given, as if from a reservoir, and the interface energy includes what that gained; had the two crystals been their only source, with pure elements left over, the same cells would give 2.23 J/m², or less if those elements reacted in turn"]}, "run_times": ["structure search with the learned potential PET-MAD, 3 runs (176 to 251 atoms): 856 to 1,380 s each on 16 vCPUs (AMD EPYC).", "r²SCAN relaxation in our DFT code, 2 runs (176 to 241 atoms): 152 to 760 s each on 16 vCPUs (AMD EPYC, Intel Xeon).", "r²SCAN single point in our DFT code (176 atoms): 1,553 s on 16 vCPUs (Intel Xeon).", "r²SCAN single point in our DFT code (241 atoms): 438 s on 60 vCPUs (AMD EPYC)."]}